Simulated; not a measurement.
{"material": "amorphous Hf₆₀Mg₂₃Ti₁₂Si₅ oxide", "family": "amorphous high-κ oxides", "design": {"base": "Hf", "second": "Si", "second_percent": 5, "third": "Mg", "third_percent": 23, "fourth": "Ti", "fourth_percent": 12, "nitrogen": 0}, "nominal_atomic_percent": {"Hf": 21.66, "Mg": 8.3, "O": 63.9, "Si": 1.81, "Ti": 4.33}, "method": "One cell of this glass, which learned potentials quenched from the melt and DFT then relaxed. One cell's values scatter about the glass's. Springs kept the hot anions from pairing. So fast a quench leaves more disorder than a real glass has, and the composition may really crystallise or unmix. VASP then calculated the cells in r²SCAN+rVV10 at one k-point, without spin. A cell counts as relaxed if no force is over 0.15 eV/Å. A learned potential proposes how the ions follow a strain or a field, and directions in which it slides are pinned. That can leave one cell's modulus a fifth too high. The moduli are Voigt's averages, an upper bound. Neighbours are counted within 1.32 times the cation's usual distance to its three nearest anions, and their means are over the cations. The mean bond length averages each kind of bond's median. The formation energy is from the elements' crystals and molecules, whose runs had their own cutoff and k-meshes, with no correction. The electrons' responses are plain r²SCAN's. The spectrum is of independent electrons on a finer mesh, with the empty bands raised by HSE06's shift. Tauc's line is fitted where α is 30,000 to 200,000 per cm, and no gap is given where it ends well below the cells' lowest transitions. The index is at 633 nm, from ε∞ in a finite field, with that spectrum's dispersion.", "check_against_measurements": {"summary": "Against measurements on dense films and bulk glasses of oxides and oxynitrides, this method's mean error, and its root-mean-square error in a change, were: density 1% low and 5% (45 cases); Young's modulus 18% low and 21% (29 cases); index 1% high and 3% (34 cases); dielectric constant κ 3% low and 37% (76 cases); Tauc gap 13% low and 23% (31 cases, and 1 with no value). Over amorphous materials of all sorts, they were 1% high and 2% for 50 bond lengths, and 1% high and 13% for 53 coordination numbers. No formation energy or thermal conductivity was compared.", "properties": {"density": {"bar": "met", "least_change_taken_as_resolved": "12%"}, "Young's modulus": {"bar": "missed, with an error in a change of 21% (23% among films), against a bar of 11% and 64% for predicting no change", "least_change_taken_as_resolved": "26%"}, "refractive index": {"bar": "missed, with an error in a change of 4.1% among films, against a bar of 3.5% and 19% for predicting no change", "least_change_taken_as_resolved": "7%"}, "dielectric constant κ": {"bar": "missed, with an error in a change of 37% (45% among films), against a bar of 15% and 90% for predicting no change", "least_change_taken_as_resolved": "57%"}, "Tauc gap": {"bar": "missed, with an error in a change of 23%, against a bar of 9% and 39% for predicting no change", "least_change_taken_as_resolved": "26%"}, "mean bond length": {"bar": "missed, with an error in a change of 2.7% among films, against a bar of 2% and 22% for predicting no change", "least_change_taken_as_resolved": "4%"}, "mean coordination number": {"bar": "missed, with an error in a change of 13% (15% among films), against a bar of 10% and 69% for predicting no change", "least_change_taken_as_resolved": "17%"}}}, "atoms_in_the_cell": {"Hf": 21, "Mg": 8, "O": 64, "Si": 2, "Ti": 5}, "density_g_per_cm3": 7.465, "youngs_modulus_gpa": 156.866, "mean_coordination": 5.889, "mean_bond_length_angstrom": 2.055, "formation_energy_ev_per_atom": -3.518, "bulk_modulus_gpa": 128.609, "shear_modulus_gpa": 60.486, "failures": [], "structure_from_the_learned_potential": {"cubic_cell_side_angstrom": 10.562, "positions_angstrom": {"Hf": [[8.268, 1.476, 3.862], [5.626, 9.777, 2.664], [1.661, 8.148, 6.279], [10.078, 2.838, 9.624], [10.24, 8.212, 8.834], [5.522, 7.187, 4.64], [7.486, 0.353, 8.774], [7.245, 7.47, 1.217], [7.149, 7.8, 7.714], [1.984, 0.771, 9.558], [8.035, 9.136, 5.182], [4.31, 3.176, 9.659], [6.824, 2.046, 1.078], [7.007, 2.579, 6.698], [0.901, 0.564, 4.019], [9.643, 10.53, 0.847], [9.766, 4.433, 2.454], [4.585, 9.985, 7.16], [4.692, 5.106, 1.859], [2.048, 2.933, 1.826], [2.814, 4.952, 4.555]], "Mg": [[4.423, 6.56, 9.536], [9.207, 6.314, 5.679], [4.437, 2.05, 3.963], [2.736, 8.007, 3.604], [5.007, 10.027, 10.276], [1.508, 5.466, 10.317], [10.482, 3.44, 5.207], [10.092, 0.607, 6.927]], "O": [[3.786, 6.33, 3.217], [3.085, 1.924, 0.267], [7.845, 3.235, 2.573], [5.448, 6.575, 0.688], [0.102, 10.071, 2.512], [8.201, 9.674, 7.114], [1.189, 4.177, 3.466], [10.176, 2.245, 3.303], [9.105, 7.282, 7.526], [10.045, 4.826, 6.591], [6.072, 9.266, 8.729], [0.992, 1.758, 5.778], [0.533, 1.448, 0.466], [5.913, 8.743, 6.14], [1.019, 9.513, 10.26], [8.545, 1.809, 7.815], [3.091, 4.471, 0.616], [3.872, 9.48, 1.251], [3.709, 3.673, 2.977], [6.928, 10.437, 4.183], [1.613, 8.028, 2.067], [8.602, 2.786, 5.398], [1.792, 6.695, 4.887], [0.496, 1.496, 8.455], [5.735, 6.419, 8.068], [0.349, 3.913, 0.802], [4.466, 8.791, 3.949], [6.138, 0.859, 7.206], [3.439, 8.388, 6.864], [0.525, 9.391, 7.443], [5.746, 3.388, 8.132], [6.137, 5.369, 3.409], [8.997, 9.686, 9.59], [3.817, 4.867, 8.638], [3.611, 0.742, 5.945], [0.901, 4.256, 8.82], [2.452, 1.429, 3.125], [8.751, 4.375, 9.424], [8.394, 5.59, 1.156], [5.447, 1.205, 2.318], [6.808, 8.002, 3.164], [10.444, 6.285, 2.503], [1.661, 9.391, 4.664], [5.654, 3.663, 0.636], [9.094, 8.446, 1.458], [7.829, 7.037, 9.737], [1.883, 4.29, 6.376], [4.36, 5.894, 5.741], [8.511, 1.62, 10.366], [9.452, 0.173, 4.99], [6.449, 9.266, 0.876], [3.514, 10.118, 8.994], [3.888, 3.294, 5.528], [8.887, 5.009, 4.199], [9.613, 8.005, 4.503], [7.396, 7.088, 5.662], [5.928, 1.226, 9.975], [2.705, 7.126, 10.189], [6.381, 2.427, 4.608], [6.666, 4.556, 6.082], [10.34, 6.519, 10.06], [3.105, 2.138, 8.275], [1.129, 6.66, 7.673], [8.106, 0.611, 1.994]], "Si": [[8.859, 5.794, 10.148], [0.841, 5.056, 7.403]], "Ti": [[2.712, 2.261, 6.48], [7.224, 4.205, 4.308], [2.414, 8.596, 0.594], [5.07, 4.966, 7.207], [10.35, 8.017, 2.77]]}}, "structure_relaxed_by_dft": {"cubic_cell_side_angstrom": 10.539, "positions_angstrom": {"Hf": [[8.219, 1.47, 3.845], [5.621, 9.761, 2.655], [1.676, 8.142, 6.263], [10.043, 2.816, 9.569], [10.28, 8.192, 8.823], [5.502, 7.184, 4.658], [7.475, 0.344, 8.753], [7.222, 7.446, 1.232], [7.16, 7.775, 7.711], [1.975, 0.766, 9.526], [8.005, 9.118, 5.167], [4.306, 3.158, 9.654], [6.816, 2.051, 1.054], [6.991, 2.588, 6.69], [0.885, 0.566, 3.999], [9.609, 10.489, 0.836], [9.734, 4.403, 2.442], [4.594, 9.949, 7.16], [4.674, 5.109, 1.857], [2.039, 2.929, 1.815], [2.804, 4.934, 4.545]], "Mg": [[4.399, 6.57, 9.505], [9.197, 6.306, 5.669], [4.429, 2.059, 3.923], [2.734, 7.992, 3.592], [5.003, 10.003, 10.255], [1.483, 5.449, 10.327], [10.446, 3.444, 5.177], [10.067, 0.597, 6.894]], "O": [[3.78, 6.328, 3.225], [3.077, 1.91, 0.274], [7.82, 3.231, 2.557], [5.415, 6.582, 0.682], [0.102, 10.045, 2.49], [8.189, 9.665, 7.101], [1.169, 4.164, 3.47], [10.146, 2.232, 3.267], [9.118, 7.286, 7.514], [10.044, 4.822, 6.578], [6.06, 9.252, 8.705], [0.974, 1.772, 5.743], [0.524, 1.437, 0.43], [5.928, 8.743, 6.114], [1.01, 9.488, 10.239], [8.533, 1.829, 7.817], [3.067, 4.469, 0.633], [3.877, 9.452, 1.256], [3.697, 3.675, 2.977], [6.895, 10.426, 4.185], [1.619, 8.016, 2.054], [8.584, 2.784, 5.378], [1.786, 6.683, 4.877], [0.506, 1.498, 8.399], [5.71, 6.423, 8.038], [0.335, 3.89, 0.799], [4.456, 8.791, 3.952], [6.127, 0.863, 7.184], [3.47, 8.335, 6.84], [0.566, 9.397, 7.432], [5.733, 3.387, 8.129], [6.131, 5.372, 3.389], [8.977, 9.638, 9.559], [3.808, 4.862, 8.644], [3.559, 0.694, 5.972], [0.896, 4.247, 8.815], [2.447, 1.428, 3.112], [8.71, 4.355, 9.396], [8.358, 5.576, 1.157], [5.453, 1.22, 2.312], [6.794, 7.993, 3.179], [10.434, 6.265, 2.464], [1.654, 9.371, 4.642], [5.639, 3.664, 0.646], [9.069, 8.416, 1.45], [7.785, 7.014, 9.712], [1.924, 4.307, 6.387], [4.356, 5.854, 5.723], [8.485, 1.594, 10.34], [9.423, 0.169, 4.961], [6.447, 9.248, 0.864], [3.5, 10.063, 8.99], [3.869, 3.24, 5.501], [8.885, 4.991, 4.197], [9.59, 7.977, 4.487], [7.388, 7.067, 5.672], [5.892, 1.232, 9.945], [2.67, 7.107, 10.153], [6.364, 2.434, 4.605], [6.641, 4.55, 6.07], [10.304, 6.494, 10.042], [3.118, 2.118, 8.266], [1.143, 6.663, 7.674], [8.076, 0.593, 1.99]], "Si": [[8.819, 5.777, 10.121], [0.862, 5.054, 7.401]], "Ti": [[2.696, 2.233, 6.469], [7.21, 4.206, 4.299], [2.418, 8.581, 0.586], [5.044, 4.958, 7.212], [10.332, 7.988, 2.765]]}}, "run_times": ["melt and quench on the learned potential PET-MAD-S 1.6 (with VASP's single points, to correct its pressure), 6 runs (97 to 102 atoms): 5,186 to 7,651 s each on 4 vCPUs (AMD EPYC).", "r²SCAN+rVV10 relaxation in VASP, 6 runs (97 to 102 atoms): 378 to 1,944 s each on 16 vCPUs (AMD EPYC, Intel Xeon).", "r²SCAN response to a field in VASP, 4 runs (97 to 102 atoms): 788 to 1,543 s each on 16 vCPUs (AMD EPYC, Intel Xeon).", "r²SCAN+rVV10 force constants in VASP, 4 runs (97 to 102 atoms): 748 to 961 s each on 16 vCPUs (AMD EPYC).", "r²SCAN+rVV10 elastic constants in VASP, 6 runs (97 to 102 atoms): 802 to 1,901 s each on 16 vCPUs (AMD EPYC, Intel Xeon).", "HSE06 levels in VASP, 4 runs (97 to 102 atoms): 127 to 224 s each on 16 vCPUs (AMD EPYC, Intel Xeon).", "r²SCAN optical spectrum in VASP, 4 runs (97 to 102 atoms): 466 to 916 s each on 16 vCPUs (AMD EPYC, Intel Xeon)."]}